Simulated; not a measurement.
{"formula": "BaU2O7", "space_group": "I4_1/amd", "property": "band gap", "method": {"name": "HSE06, without phonons or spin–orbit coupling, but for the values that name the coupling", "program": "dft", "known_error": "In our three tests on gaps that end in an empty f level, HSE06 without spin–orbit coupling lay 0 to 1.1 eV above the measured optical gap."}, "notes": ["The change that spin–orbit coupling makes to the gap is from HSE06 made self-consistent with it.", "Coordinates of k are in the reciprocal axes of the conventional cell."], "values": {"band_gap_eV": 4.02, "gap_type": "indirect, but nearly direct", "valence_top_at": "zone-boundary point k = (0, 0, 1)", "conduction_bottom_at": "Γ", "least_direct_gap_eV": 4.04, "least_direct_gap_at": "Γ", "band_gap_with_spin_orbit_eV": 3.64, "gap_type_with_spin_orbit": "direct, or nearly so", "least_direct_gap_with_spin_orbit_eV": 3.64}, "structure": {"origin_choice": 2, "cell": {"a": 7.16, "c": 11.995}, "sites": [["Ba", "4a", 0, 0.75, 0.125], ["U", "8d", 0, 0, 0.5], ["O", "4b", 0, 0.25, 0.375], ["O", "8e", 0, 0.25, 0.1539], ["O", "16f", 0.2383, 0, 0]], "relaxed_in": "r²SCAN", "starting_structure": "a calculated one from the Materials Project"}, "ground_state": {"method": "r²SCAN", "program": "dft", "energy_above_hull_meV_per_atom": 0, "band_gap_eV": 2.37, "band_gap_with_spin_orbit_eV": 1.97, "magnetic_order": "none"}, "run_times": {"this_property": ["HSE06 single point with band energies (20 atoms, 32 k-points, bands at 2 k-points): 74 s on 16 vCPUs (AMD EPYC).", "HSE06 single point (20 atoms, 16 k-points): 27 s on 16 vCPUs (AMD EPYC).", "HSE06+SOC single point (20 atoms, 16 k-points): 3.5 min on 16 vCPUs (AMD EPYC).", "Together these used 83 vCPU-minutes."]}}